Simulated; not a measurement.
{"formula": "Mo3Mn", "space_group": "Cmmm", "property": "relaxed structure and formation energy", "method": {"name": "r²SCAN", "program": "dft", "known_error": "On magnetic metals in our tests, it missed measured formation enthalpies by 0.08 eV per atom and volumes by 2% on average. Its competing phases and elements may have used any of our builds. Put on one zero, their energies agreed within 0.13 meV per atom in nine of ten, but about one magnetic run in fifty ended in another state."}, "notes": ["A learned potential took the relaxation's first steps, and DFT finished it. No distortion of lower symmetry was looked for, except any that an order of spins or orbitals brings, so the crystal may be unstable against one.", "The hull is built from a list of measured and predicted phases of these elements, in the same method. Most of those were relaxed by a learned potential and then loosely by DFT, which in a few left the potential's cell as it was.", "In our tests the cohesive energies of 22 transition metals missed by 0.4 eV per atom on average, and a compound carries its elements' errors in proportion.", "The states at the Fermi level are averaged over about 0.1 eV.", "A label such as Mo1 counts that element's sites, in the structure's order.", "The formation energy is relative to bcc Mo and antiferromagnetic δ-Mn (lower in r²SCAN than its usual form).", "Our list of phases has no other structure of this formula, so none was compared.", "A non-collinear magnetic order, of which none was calculated, may be lower.", "r²SCAN can give a metal moments that are too large, or that the real one lacks, and can choose the wrong order."], "caution": "Some of these results are doubtful; see the notes after them.", "structure": {"cell": {"a": 3.158, "b": 4.371, "c": 8.767}, "sites": [["Mo", "2a", 0, 0, 0], ["Mo", "4l", 0, 0.5, 0.2539], ["Mn", "2d", 0, 0, 0.5]], "relaxed_in": "r²SCAN", "before_relaxation": {"source": "a calculated one from the Alexandria database", "space_group": "Cmmm", "cell": {"a": 3.159, "b": 4.391, "c": 8.574}, "sites": [["Mo", "2a", 0, 0, 0], ["Mo", "4l", 0, 0.5, 0.2635], ["Mn", "2d", 0, 0, 0.5]]}}, "values": {"formation_energy_eV_per_atom": 0.072, "energy_above_hull_meV_per_atom": 72, "cohesive_energy_eV_per_atom": 4.96, "band_gap_eV": 0.0, "states_at_fermi_level_per_eV_per_atom": 0.79, "unenhanced_sommerfeld_coefficient_mJ_per_K2_per_mol_of_atoms": 1.87, "density_g_per_cm3": 9.41, "volume_Å3_per_atom": 15.12, "magnetic_order": "antiferromagnetic", "kind_of_order_is_decided_in_this_method": true, "net_moment_μB_per_formula_unit": 0.0, "dimensions_of_bonding": 3, "is_polar": false, "nearest_neighbours_Å": {"Mo–Mn": 2.67, "Mo–Mo": 2.7}, "neighbours": {"Mo1": "14 Mo (8 at 2.70 to 2.73 and 6 at 3.12 to 3.16 Å)", "Mo2": "4 Mn (2 at 2.67 and 2 at 3.07 Å) and 10 Mo (6 at 2.70 to 2.73 and 4 at 3.12 to 3.16 Å)", "Mn": "8 Mo (4 at 2.67 and 4 at 3.07 Å) and 6 Mn (4 at 2.70 and 2 at 3.16 Å)"}, "lowest_mixture_of_other_formulas": [{"formula": "Mo", "share_of_atoms": 0.75}, {"formula": "Mn", "share_of_atoms": 0.25}], "energy_above_that_mixture_meV_per_atom": 72}, "notes_on_the_results": {"notes": ["In its magnetic order, a distortion shifts atoms by up to 0.02 Å, which is averaged out in the structure that is given."]}, "run_times": {"relaxation_and_ground_state": ["The learned potential PET-OMat, first guess at the structure, which DFT may not use (4 atoms): 7 s on 4 vCPUs (AMD EPYC).", "r²SCAN single point, 9 runs (spin-polarised): from 14 s (4 atoms, 216 k-points) to 44 s (8 atoms, 400 k-points, light settings) on 4 vCPUs (Intel Xeon), summing to 3.7 min.", "r²SCAN single point, 12 runs (spin-polarised): from 17 s (8 atoms, 486 k-points, light settings) to 96 s (16 atoms, 1,344 k-points) on 16 vCPUs, summing to 6.7 min.", "r²SCAN relaxation, 11 runs (spin-polarised): from 10 s (8 atoms, 288 k-points, 6 steps) to 1.8 min (16 atoms, 1,344 k-points, 5 steps) on 16 vCPUs, summing to 11 min.", "r²SCAN single point with band energies (16 atoms, 1,344 k-points, bands at 166 k-points, spin-polarised): 2.0 min on 16 vCPUs (Intel Xeon).", "Together these used 5.5 vCPU-hours."]}}